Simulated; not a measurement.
{"formula": "SrSO4", "space_group": "Pnma", "property": "the elastic constants, and the bulk, shear and Young's moduli, in a hybrid", "method": {"name": "small strains in a hybrid, starting from the crystal as relaxed in PBE0", "program": "dft", "run_in": "PBE0", "in_general": "The crystal is strained slightly along each independent direction, in the hybrid that relaxed it and its own magnetic order. Each cell's atoms are relaxed on a coarse k-mesh, and r²SCAN's change of stress on a fine one corrects for that, except in a magnetic or correlated insulator, or where a strain nearly closes r²SCAN's gap. The moduli are Hill's means at 0 K. The DFT code relaxes the crystal and each strained cell's atoms, and gives the stresses. Our own scripts combine them and fit the constants."}, "structure": {"cell": {"a": 8.37, "b": 5.409, "c": 6.901}, "sites": [["Sr", "4c", 0.1844, 0.25, 0.1572], ["S", "4c", 0.0613, 0.25, 0.683], ["O", "4c", 0.1918, 0.25, 0.5406], ["O", "4c", 0.4045, 0.25, 0.909], ["O", "8d", 0.0768, 0.0279, 0.8081]], "relaxed_in": "PBE0", "starting_structure": "a measured one from the Crystallography Open Database"}, "values": {"bulk_modulus_in_GPa": null, "shear_modulus_in_GPa": null, "Young's_modulus_in_GPa": null}, "notes_on_the_results": {"notes": ["There are no elastic constants in PBE0. The strained cells are first relaxed in r²SCAN, from the hybrid's structure. There a strain of about 1% moves atoms by up to 0.21 Å, too far for the stresses to be taken as linear in it. So in that functional, and at that lattice, the crystal is very soft along that motion, or unstable."]}, "run_times": {"this_calculation": ["r²SCAN relaxation in a fixed cell for the elastic constants, 7 runs (24 atoms, 72 k-points): from 26 s (7 steps) to 91 s (12 steps) on 16 vCPUs, summing to 5.7 min."]}}